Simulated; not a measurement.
{"material": "amorphous SiO₂/largely crystalline HfO₂ with an oxide layer of 75% Ac and 25% Pb", "family": "dipole layers between amorphous silica and largely crystalline hafnia", "design": {"dopant": "Pb", "codopant": "Ac", "share": 75}, "added_cations_1e14_per_cm2": {"Ac": 5.44, "Pb": 1.81}, "method": "Learned potentials made this structure. NEP89 quenched the two films, and PET-MAD relaxed them, and then, with every mass set to 25 u, melted the middle of the stack at 5000 K, held it at 3200 K for 4.5 ps, cooled it to 1400 K in 9 ps and then to 100 K, and relaxed it. r²SCAN at 500 eV (PAW, Γ point, dipole correction) then relaxed it for up to 12 steps, towards 0.12 eV/Å. Atoms tagged 0 stayed where the potentials put them, and those tagged 2 moved as one body. The undoped stacks' and crystalline oxides' values were calculated beforehand in the DFT code, with the same PAW files. A threshold shift is the vacuum step of a blank, which is the same stack with a layer of HfO₂, less this stack's.", "check_against_measurements": "This method missed its check: for six elements, differences between mean shifts were 0.32 V off, where 0.25 was allowed and predicting no change gives 0.44. That supports a large change's direction, and not its size. The other quantities are unchecked. No measured shift was compared for Ac. No measured shift was compared for Pb.", "limits": "There is no silicon channel, gate metal or fixed charge, and the layer was put at the interface by hand. The potentials have no explicit long-range electrostatics. PET-MAD's energies favour large dipoles more than r²SCAN's do, so it probably exaggerates differences between layers. The slab's free faces can set its gap. The melt's height is fixed by an assumed volume for each oxide, which the added thickness mostly repeats.", "note": "This is one small glass. Its step scatters from glass to glass by 0.6 to 1.2 V, depending on the layer, so only the mean of many is a prediction. A state's shares are as the DFT code divides it among the atoms, and another division would give other shares.", "zero_of_the_shifts": "The blank only adds HfO₂ to HfO₂, which should shift nothing, yet its vacuum step lies 0.26 ± 0.05 V from that of the stack with no layer, for an unknown cause. So the zero of these shifts is unsure by about that much, and those from the blank were mostly more negative than the measured ones.", "threshold_shift_of_all_cells_V": {"mean": -0.815, "standard_error": 0.072, "cells": 127, "mean_from_the_stack_with_no_layer": -0.549}, "r2SCAN": {"vacuum_step_hafnia_less_silica_eV": -0.99, "slab_gap_eV": 3.959, "highest_filled_state_shares": {"O": 0.91, "Si": 0.0, "Hf": 0.03, "Ac": 0.02, "Pb": 0.04}, "lowest_empty_state_shares": {"O": 0.39, "Si": 0.0, "Hf": 0.61, "Ac": 0.0, "Pb": 0.0}, "threshold_shift_V": -0.633, "largest_force_left_eV_per_angstrom": 0.065, "dopants": {"Ac": {"effective_coordination_number": 5.77, "oxygen_bond_angstrom": 2.552, "share_of_its_oxygens_on_Si": 0.22, "share_of_its_oxygens_on_Hf": 0.65}, "Pb": {"effective_coordination_number": 3.26, "oxygen_bond_angstrom": 2.316, "share_of_its_oxygens_on_Si": 0.0, "share_of_its_oxygens_on_Hf": 0.83}}, "Si_O_Si_bridges": 46, "oxygens_on_one_Si": 4, "O_O_bonds": 0}, "structure_from_the_learned_potentials": {"cell_angstrom": [10.5, 10.5, 30.0], "elements": "O Si O Si O O O Si Si Si Si O O O O O O O Si O O O O O O O O Si Si O O O Si Si Si Si O O O O O Si O Si Si O O Si O O O Si Si Si O O Si O O O O O O O O O O Si Si O O Si O O O O Hf O Hf O Hf O O O O O O O Hf O O O O Hf O Hf Hf Hf Hf Hf O O O O O O O O Hf Hf O O O O O O O O Hf Hf O O Hf O Hf O O Hf O Hf O Hf O O Hf O Hf O Hf Hf O Hf O O O O Ac O O Pb O Ac Ac O Ac O O Ac Pb O O Ac O", "tags": "1110001101110111100011001101110100101100111100011110000000010000010000011221121111111212211212212211222212111121112221121222222221121121221211221111111111111111111", "positions_angstrom": [[5.597, 4.871, 16.241], [3.067, 1.898, 12.548], [6.753, 2.696, 9.975], [8.991, 2.382, 6.518], [5.299, 9.043, 7.418], [9.316, 6.219, 5.432], [1.726, 1.273, 13.339], [8.15, 0.649, 12.035], [4.609, 7.704, 8.0], [1.37, 3.608, 11.284], [6.957, 3.171, 11.51], [1.691, 9.983, 9.753], [9.418, 9.768, 7.78], [7.692, 9.762, 12.671], [6.903, 5.665, 9.923], [2.35, 7.853, 11.17], [4.285, 5.189, 9.715], [3.86, 3.095, 8.306], [1.38, 1.75, 6.877], [6.755, 5.609, 5.425], [3.133, 1.346, 10.998], [4.527, 7.932, 9.593], [10.026, 8.776, 5.431], [5.055, 3.831, 6.166], [8.367, 3.884, 11.844], [8.442, 0.825, 10.406], [8.08, 2.36, 7.872], [4.038, 7.982, 11.141], [9.366, 5.175, 11.705], [0.628, 9.84, 12.05], [10.437, 7.407, 7.63], [6.971, 1.779, 12.4], [5.292, 5.45, 6.098], [2.692, 6.386, 6.449], [2.608, 0.769, 9.542], [8.342, 5.941, 9.058], [5.749, 4.218, 11.784], [9.48, 5.474, 10.087], [0.071, 2.704, 6.791], [8.96, 0.892, 5.814], [1.904, 4.109, 9.854], [0.481, 0.951, 12.338], [0.384, 4.636, 12.048], [1.163, 8.925, 10.801], [9.948, 10.167, 6.282], [8.339, 5.241, 7.617], [8.464, 3.611, 5.599], [7.541, 1.517, 9.176], [8.998, 6.355, 12.699], [9.481, 1.112, 12.895], [4.236, 1.674, 13.592], [4.161, 2.634, 6.784], [5.199, 0.071, 7.932], [8.218, 5.172, 5.998], [0.951, 0.298, 6.279], [2.693, 2.35, 6.112], [10.4, 7.28, 5.999], [2.547, 5.174, 7.542], [3.906, 0.121, 8.911], [10.341, 8.347, 10.076], [8.208, 7.57, 8.899], [5.4, 6.366, 7.465], [3.919, 6.022, 5.415], [6.625, 0.3, 8.64], [1.715, 1.569, 8.441], [0.637, 2.125, 11.181], [4.995, 1.237, 6.806], [9.597, 8.398, 8.63], [3.162, 4.442, 8.87], [3.12, 7.67, 7.343], [1.366, 6.71, 5.598], [5.51, 5.467, 10.732], [7.828, 3.619, 17.652], [1.775, 9.751, 24.581], [1.776, 6.253, 24.585], [5.453, 6.263, 20.964], [4.191, 4.588, 20.392], [1.773, 2.75, 24.581], [2.332, 8.423, 16.054], [8.265, 5.97, 19.938], [4.113, 1.152, 20.398], [2.925, 2.908, 20.461], [2.944, 4.89, 18.664], [3.931, 7.173, 15.575], [2.782, 4.637, 15.663], [4.18, 4.503, 22.571], [7.569, 0.842, 19.235], [9.429, 4.509, 22.57], [2.925, 8.002, 24.156], [2.957, 6.246, 20.772], [10.419, 1.101, 18.921], [9.433, 8.001, 22.572], [1.203, 7.638, 14.644], [2.922, 1.001, 24.154], [6.7, 1.004, 22.768], [1.567, 6.447, 19.367], [0.339, 9.751, 23.052], [5.59, 6.253, 23.056], [4.304, 7.819, 20.344], [9.098, 7.83, 20.375], [9.426, 1.008, 22.569], [1.455, 4.503, 22.767], [9.466, 9.755, 24.52], [9.464, 2.756, 24.521], [10.472, 7.832, 18.953], [9.468, 6.253, 24.527], [4.992, 9.756, 20.682], [7.155, 8.817, 15.715], [0.966, 9.726, 18.996], [9.462, 4.522, 20.502], [6.704, 4.504, 22.765], [4.984, 1.482, 18.586], [0.108, 2.716, 20.909], [1.579, 2.674, 17.238], [4.176, 1.002, 22.571], [7.027, 6.252, 24.584], [4.217, 9.754, 24.529], [2.402, 0.669, 19.41], [6.634, 2.761, 19.049], [8.171, 1.003, 24.153], [2.439, 8.406, 19.594], [4.217, 6.25, 24.524], [8.176, 8.002, 24.155], [1.46, 8.002, 22.765], [2.922, 4.5, 24.155], [7.023, 2.755, 24.582], [6.707, 8.001, 22.767], [5.586, 2.754, 23.055], [7.026, 9.752, 24.582], [9.134, 1.158, 20.429], [0.139, 6.255, 20.963], [5.588, 9.752, 23.056], [8.113, 3.015, 20.452], [5.995, 1.388, 15.964], [0.337, 2.753, 23.052], [5.536, 4.478, 18.89], [8.174, 4.503, 24.155], [1.451, 1.002, 22.764], [1.386, 2.571, 19.185], [0.339, 6.254, 23.055], [5.43, 2.732, 20.903], [3.973, 5.713, 17.028], [4.182, 8.008, 22.574], [4.213, 2.752, 24.524], [2.648, 3.473, 12.313], [10.127, 9.754, 20.764], [6.298, 9.826, 17.751], [7.696, 8.421, 19.141], [4.421, 9.164, 12.116], [7.11, 3.266, 15.513], [1.096, 9.622, 17.064], [5.598, 10.015, 13.993], [0.484, 4.82, 16.463], [1.918, 6.768, 17.309], [7.257, 6.187, 17.725], [0.313, 4.563, 18.937], [4.852, 7.341, 18.364], [3.575, 1.844, 16.126], [2.941, 6.027, 13.813], [3.702, 9.966, 15.81], [4.856, 6.633, 11.703], [9.148, 7.958, 14.412], [9.086, 6.231, 16.052]]}, "structure_after_r2SCAN": {"cell_angstrom": [10.5, 10.5, 30.0], "elements": "O Si O Si O O O Si Si Si Si O O O O O O O Si O O O O O O O O Si Si O O O Si Si Si Si O O O O O Si O Si Si O O Si O O O Si Si Si O O Si O O O O O O O O O O Si Si O O Si O O O O Hf O Hf O Hf O O O O O O O Hf O O O O Hf O Hf Hf Hf Hf Hf O O O O O O O O Hf Hf O O O O O O O O Hf Hf O O Hf O Hf O O Hf O Hf O Hf O O Hf O Hf O Hf Hf O Hf O O O O Ac O O Pb O Ac Ac O Ac O O Ac Pb O O Ac O", "tags": "1110001101110111100011001101110100101100111100011110000000010000010000011221121111111212211212212211222212111121112221121222222221121121221211221111111111111111111", "positions_angstrom": [[5.081, 4.627, 15.732], [3.039, 1.904, 12.428], [6.737, 2.708, 9.951], [8.991, 2.382, 6.518], [5.299, 9.043, 7.418], [9.316, 6.219, 5.432], [1.69, 1.36, 13.281], [8.14, 0.661, 12.004], [4.609, 7.704, 8.0], [1.323, 3.61, 11.194], [6.962, 3.191, 11.486], [1.672, 9.872, 9.586], [9.418, 9.768, 7.78], [7.679, 9.766, 12.604], [6.901, 5.664, 9.906], [2.327, 7.796, 11.073], [4.268, 5.187, 9.734], [3.86, 3.095, 8.306], [1.38, 1.75, 6.877], [6.755, 5.609, 5.425], [3.016, 1.265, 10.935], [4.54, 7.917, 9.569], [10.026, 8.776, 5.431], [5.055, 3.831, 6.166], [8.374, 3.9, 11.805], [8.45, 0.841, 10.38], [8.08, 2.36, 7.872], [4.006, 7.974, 11.089], [9.364, 5.199, 11.653], [0.69, 9.902, 11.936], [10.437, 7.407, 7.63], [6.982, 1.796, 12.357], [5.292, 5.45, 6.098], [2.692, 6.386, 6.449], [2.563, 0.688, 9.49], [8.342, 5.941, 9.058], [5.752, 4.231, 11.772], [9.505, 5.44, 10.027], [0.071, 2.704, 6.791], [8.96, 0.892, 5.814], [1.844, 4.138, 9.773], [0.469, 0.982, 12.265], [0.371, 4.627, 12.017], [1.166, 8.901, 10.736], [9.948, 10.167, 6.282], [8.339, 5.241, 7.617], [8.464, 3.611, 5.599], [7.532, 1.525, 9.174], [9.002, 6.417, 12.573], [9.483, 1.099, 12.862], [4.239, 1.684, 13.408], [4.161, 2.634, 6.784], [5.199, 0.071, 7.932], [8.218, 5.172, 5.998], [0.951, 0.298, 6.279], [2.693, 2.35, 6.112], [10.4, 7.28, 5.999], [2.547, 5.174, 7.542], [3.906, 0.121, 8.911], [10.308, 8.329, 10.082], [8.208, 7.57, 8.899], [5.4, 6.366, 7.465], [3.919, 6.022, 5.415], [6.625, 0.3, 8.64], [1.715, 1.569, 8.441], [0.568, 2.148, 11.098], [4.995, 1.237, 6.806], [9.597, 8.398, 8.63], [3.162, 4.442, 8.87], [3.12, 7.67, 7.343], [1.366, 6.71, 5.598], [5.514, 5.481, 10.731], [7.35, 3.7, 17.328], [1.137, 9.735, 24.05], [1.138, 6.238, 24.055], [4.805, 6.217, 20.463], [3.552, 4.561, 19.886], [1.135, 2.735, 24.051], [2.102, 8.362, 15.724], [7.673, 5.982, 19.39], [3.482, 1.144, 19.892], [2.298, 2.86, 20.012], [2.293, 4.75, 18.206], [3.683, 7.064, 15.276], [2.383, 4.522, 15.263], [3.542, 4.488, 22.041], [6.956, 0.892, 18.792], [8.791, 4.493, 22.04], [2.288, 7.986, 23.626], [2.315, 6.226, 20.234], [9.817, 1.069, 18.371], [8.795, 7.985, 22.042], [1.122, 7.722, 14.177], [2.284, 0.986, 23.624], [6.062, 0.988, 22.238], [0.95, 6.398, 18.802], [-0.298, 9.736, 22.521], [4.952, 6.237, 22.526], [3.666, 7.792, 19.827], [8.543, 7.816, 19.875], [8.788, 0.992, 22.038], [0.817, 4.488, 22.236], [8.828, 9.74, 23.989], [8.826, 2.74, 23.991], [9.876, 7.818, 18.401], [8.83, 6.237, 23.997], [4.378, 9.745, 20.157], [6.828, 8.636, 15.54], [0.378, 9.697, 18.412], [8.833, 4.511, 19.919], [6.066, 4.489, 22.235], [4.37, 1.533, 18.123], [-0.502, 2.694, 20.38], [1.056, 2.556, 16.744], [3.538, 0.987, 22.041], [6.389, 6.237, 24.054], [3.579, 9.738, 23.999], [1.8, 0.635, 18.902], [6.069, 2.796, 18.579], [7.533, 0.988, 23.623], [1.836, 8.386, 19.027], [3.579, 6.235, 23.994], [7.538, 7.986, 23.625], [0.822, 7.987, 22.235], [2.284, 4.485, 23.625], [6.386, 2.739, 24.052], [6.069, 7.986, 22.237], [4.948, 2.738, 22.525], [6.388, 9.736, 24.052], [8.561, 1.143, 19.908], [-0.467, 6.214, 20.436], [4.95, 9.736, 22.526], [7.498, 3.004, 20.022], [5.776, 1.339, 15.763], [-0.301, 2.738, 22.522], [4.844, 4.473, 18.317], [7.536, 4.488, 23.624], [0.813, 0.987, 22.234], [0.798, 2.553, 18.681], [-0.299, 6.238, 22.525], [4.814, 2.75, 20.392], [3.544, 5.542, 16.682], [3.544, 7.993, 22.044], [3.576, 2.737, 23.993], [2.648, 3.466, 12.146], [9.574, 9.743, 20.257], [5.666, 9.823, 17.44], [7.115, 8.457, 18.767], [4.306, 9.234, 11.968], [6.753, 3.23, 15.17], [0.579, 9.49, 16.484], [5.487, 9.984, 13.884], [0.04, 4.629, 15.868], [1.489, 6.675, 16.82], [6.816, 6.325, 17.096], [-0.286, 4.514, 18.389], [4.254, 7.297, 17.942], [3.24, 1.923, 15.807], [2.759, 5.997, 13.505], [3.463, 9.924, 15.633], [4.882, 6.675, 11.673], [9.061, 8.114, 14.294], [8.777, 6.23, 15.706]]}, "run_times": ["melt and quench of 2 cells with the learned potential PET-MAD, 64 runs (163 atoms): 2,033 to 6,212 s each on 4 vCPUs (AMD EPYC, Intel Xeon).", "r²SCAN relaxation, 128 runs (163 atoms): 341 to 1,994 s each on 16 vCPUs (AMD EPYC, Intel Xeon).", "HSE06 single point, 4 runs (163 atoms): 802 to 1,280 s each on 16 vCPUs (AMD EPYC, Intel Xeon)."]}